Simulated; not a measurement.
{"formula": "RbCeFeS3", "space_group": "Cmcm", "property": "band gap", "method": {"name": "HSE06, without phonons or spin–orbit coupling", "program": "dft", "known_error": "In our tests on 44 magnetic insulators of 3d metals, HSE06 missed the measured gap, mostly an edge of absorption, by 0.7 eV on average, and was usually too wide."}, "notes": ["HSE06 can open a false gap in a magnetic chalcogenide, pnictide or intermetallic compound of V, Cr, Fe, Co or Ni that is really a metal, or make a real gap far too wide: in one of our tests three times the measured one.", "Coordinates of k are in the reciprocal axes of the conventional cell.", "The remaining notes are on the crystal's structure and ground state.", "r²SCAN leaves the 4f electron of trivalent Ce at the Fermi level, which can make an insulator a metal. A partly filled 4f shell has several states in r²SCAN, and a calculation can end in one that is up to 0.1 eV per atom above the lowest.", "r²SCAN+rVV10 can give a metal moments that are too large, or that the real one lacks, and can choose the wrong order.", "r²SCAN puts the magnetic metals Cr, Fe and Co too low in energy beside many of their compounds, so this crystal's energy above the hull may be too high."], "caution": "The crystal's structure or ground state is in some doubt; see the notes after the results.", "structure": {"cell": {"a": 4.077, "b": 14.506, "c": 10.672}, "sites": [["Rb", "4c", 0, 0.2588, 0.25], ["Ce", "4a", 0, 0, 0], ["Fe", "4c", 0, 0.5308, 0.25], ["S", "4c", 0, 0.942, 0.25], ["S", "8f", 0, 0.3782, 0.5726]], "relaxed_in": "r²SCAN+rVV10", "starting_structure": "a calculated one from the Alexandria database"}, "values": {"band_gap_eV": 1.17, "gap_type": "direct", "valence_top_at": "zone-boundary point k = (0.5, 0.5, 0)", "conduction_bottom_at": "zone-boundary point k = (0.5, 0.5, 0)", "least_direct_gap_eV": 1.17}, "ground_state": {"method": "r²SCAN+rVV10", "program": "dft", "energy_above_hull_meV_per_atom": 44, "band_gap_eV": 0.0, "magnetic_order": "ferrimagnetic", "kind_of_order_is_decided_in_this_method": false}, "notes_on_the_results": {"notes": ["Both edges belong to the minority spin.", "The structure was relaxed as a metal's, since r²SCAN+rVV10 leaves it no gap.", "The remaining notes are on the crystal's structure and ground state.", "The magnetic order is undecided, since the lowest states are too close to rank with confidence.", "The ground state's bands, in r²SCAN+rVV10, touch or overlap only slightly, and that functional can close a real gap."]}, "run_times": {"this_property": ["HSE06 single point with band energies (12 atoms, 81 k-points, bands at 10 k-points, spin-polarised): 21 min on 16 vCPUs (AMD EPYC)."]}}